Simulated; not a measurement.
{"formula": "W3MoTe2Se4S2", "space_group": "P3m1", "property": "spin–orbit splittings at the band edges", "method": {"name": "r²SCAN with spin–orbit coupling", "program": "dft", "known_error": "In our tests on 11 semiconductors with no atom heavier than tellurium, r²SCAN's split-off energies were typically 5% under the measured ones (in Carrier and Wei, arXiv:cond-mat/0403409), while its gaps are usually too narrow, and its spin splittings have had only one test against measurement (Sakano et al., arXiv:1205.3005)."}, "notes": ["The bands, and so the gap, were made self-consistent with spin–orbit coupling, with no atom moved."], "caution": "The crystal's structure or ground state is in some doubt; see the notes after the results.", "values": {"r²SCAN_gap_without_the_coupling_eV": 0.06, "r²SCAN_gap_with_the_coupling_eV": 0.0}, "structure": {"cell": {"a": 3.32, "c": 26.539}, "sites": [["W", "1a", 0, 0, 0], ["W", "1a", 0, 0, 0.4995], ["W", "1b", "1/3", "2/3", 0.7611], ["Mo", "1b", "1/3", "2/3", 0.2387], ["Te", "1b", "1/3", "2/3", 0.4282], ["Te", "1b", "1/3", "2/3", 0.5707], ["Se", "1a", 0, 0, 0.1764], ["Se", "1a", 0, 0, 0.3009], ["Se", "1a", 0, 0, 0.6986], ["Se", "1a", 0, 0, 0.8236], ["S", "1b", "1/3", "2/3", 0.0571], ["S", "1b", "1/3", "2/3", 0.9429]], "relaxed_in": "r²SCAN+rVV10", "starting_structure": "a calculated one from the Alexandria database"}, "ground_state": {"method": "r²SCAN+rVV10", "program": "dft", "energy_above_hull_meV_per_atom": 66, "magnetic_order": "none"}, "notes_on_the_results": {"notes": ["With the coupling any gap is under 0.05 eV in this functional, so there are no band edges to tell of.", "The remaining notes are on the crystal's structure and ground state.", "The crystal's relaxation moved far from the starting structure.", "In r²SCAN+rVV10, a gap as narrow as this crystal's is often half the real one, or less.", "Spin–orbit coupling takes the ground state's density of states at the Fermi level from 0.00 to 0.03 per eV per atom."]}, "run_times": {"this_property": ["r²SCAN single point, 3 runs (12 atoms): from 8 s (49 k-points) to 36 s (441 k-points) on 4 vCPUs (AMD EPYC), summing to 66 s.", "r²SCAN single point with band energies (12 atoms, 225 k-points, bands at 104 k-points): 23 s on 16 vCPUs (AMD EPYC).", "r²SCAN single point with band energies (12 atoms, 225 k-points, bands at 19 k-points): 29 s on 4 vCPUs (AMD EPYC).", "r²SCAN+SOC single point with band energies (12 atoms, 144 k-points, with a search for the band edges over many further k-points): 1.9 min on 16 vCPUs (AMD EPYC).", "Together these used 42 vCPU-minutes."]}}